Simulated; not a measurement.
{"series": "dissociative adsorption, as the site's atoms change (reaction: Ge₂H₆(g) → GeH₃* + GeH₃*; crystal: Si₀.₅Ge₀.₅; face: (001)-2×1; cover of the other sites: H; site: the two atoms of one dimer; strain: that of growth on Si)", "what_changes": "the site's atoms", "about": "These values are gathered from the members' own records, and the series may have further members that aren't given here. A pair of members is compared in the methods that have both. The methods disagree on it if two put it in opposite orders, each by more than any stated margin, and it's otherwise too close to tell if one is within that margin. Signs are counted likewise. A percentage is null where the mean size is within the margin. Agreement between methods doesn't show that they're right.", "quantities": [{"quantity": "the barrier from the lowest earlier minimum on the surface to the saddle, in eV", "methods_and_checks": [{"for": ["at the two atoms of one dimer (bare Ge and bare Ge)", "at the two atoms of one dimer (bare Si and bare Ge)"], "about": "Plane-wave PAW DFT on slabs in the DFT code, with no zero-point terms. A learned potential proposed the structures, r²SCAN+rVV10 converged them, and any other method is a single point on those. This sort of step missed our check against measurements. Against 3 measured activation energies of hydrides' and HCl's sticking on Si(001) and Ge(001), with zero-point terms added and the lowest of our mechanisms for each, r²SCAN+rVV10 was off by 0.33 eV on average (98% of their mean size), and too low in each. On the same structures the error was 0.26 eV (77%) in HSE06-D3(BJ), 0.21 eV (62%) in rev-vdW-DF2, 0.19 eV (57%) in RPBE. An apparent activation energy of sticking is only a rough measure of the saddle's energy from the gas. RPBE has no dispersion term, so can put a state that dispersion binds, as it does a large adsorbed molecule, far too high. The methods' agreement is therefore also counted without it. A value “on a cluster” is a hybrid's on the slab, corrected to the named method on a cluster that is cut from it, and so isn't independent of that hybrid's."}, {"for": ["at the two atoms of one dimer (bare Si and bare Si)"], "about": "Plane-wave PAW DFT on slabs in the DFT code, with no zero-point terms. A learned potential proposed the structures, r²SCAN+rVV10 converged them, and any other method is a single point on those. This sort of step missed our check against measurements. Against 3 measured activation energies of hydrides' and HCl's sticking on Si(001) and Ge(001), with zero-point terms added and the lowest of our mechanisms for each, r²SCAN+rVV10 was off by 0.33 eV on average (98% of their mean size), and too low in each. On the same structures the error was 0.26 eV (77%) in HSE06-D3(BJ), 0.21 eV (62%) in rev-vdW-DF2, 0.19 eV (57%) in RPBE. An apparent activation energy of sticking is only a rough measure of the saddle's energy from the gas. RPBE has no dispersion term, so can put a state that dispersion binds, as it does a large adsorbed molecule, far too high. The methods' agreement is therefore also counted without it."}], "members": [{"member": "at the two atoms of one dimer (bare Ge and bare Ge)", "note": "Its own record lists a doubt.", "r²SCAN+rVV10": 0.94, "HSE06-D3(BJ)": 1.01, "rev-vdW-DF2": 0.96, "RPBE": 0.83, "ωB97M-V on a cluster": 1.18}, {"member": "at the two atoms of one dimer (bare Si and bare Ge)", "note": "Its own record lists a doubt.", "r²SCAN+rVV10": 0.83, "HSE06-D3(BJ)": 0.9, "rev-vdW-DF2": 0.82, "RPBE": 0.62, "ωB97M-V on a cluster": 1.05}, {"member": "at the two atoms of one dimer (bare Si and bare Si)", "note": "No path was found."}], "agreement": {"margin": 0.03, "all methods but RPBE and ωB97M-V on a cluster": {"on_each_member's_sign": {"agree": 2, "disagree": 0}, "on_each_pair's_order": {"agree": 1, "disagree": 0}}, "all methods": {"on_each_member's_sign": {"agree": 2, "disagree": 0}, "on_each_pair's_order": {"agree": 1, "disagree": 0}}, "HSE06-D3(BJ) against r²SCAN+rVV10": {"on_each_member's_sign": {"agree": 2, "disagree": 0}, "on_each_pair's_order": {"agree": 1, "disagree": 0}, "mean_difference": 0.07, "mean_absolute_difference_as_percent_of_the_mean_size": 7.9, "mean_absolute_difference_in_changes_between_members_as_percent_of_their_mean_size": 0.0}, "rev-vdW-DF2 against r²SCAN+rVV10": {"on_each_member's_sign": {"agree": 2, "disagree": 0}, "on_each_pair's_order": {"agree": 1, "disagree": 0}, "mean_difference": 0.005, "mean_absolute_difference_as_percent_of_the_mean_size": 1.7, "mean_absolute_difference_in_changes_between_members_as_percent_of_their_mean_size": 27.3}, "RPBE against r²SCAN+rVV10": {"on_each_member's_sign": {"agree": 2, "disagree": 0}, "on_each_pair's_order": {"agree": 1, "disagree": 0}, "mean_difference": -0.16, "mean_absolute_difference_as_percent_of_the_mean_size": 18.1, "mean_absolute_difference_in_changes_between_members_as_percent_of_their_mean_size": 90.9}, "ωB97M-V on a cluster against r²SCAN+rVV10": {"on_each_member's_sign": {"agree": 2, "disagree": 0}, "on_each_pair's_order": {"agree": 1, "disagree": 0}, "mean_difference": 0.23, "mean_absolute_difference_as_percent_of_the_mean_size": 26.0, "mean_absolute_difference_in_changes_between_members_as_percent_of_their_mean_size": 18.2}}}, {"quantity": "the largest rise on the whole way from the reactants to the products, any desorption included, in eV", "methods_and_checks": [{"for": ["at the two atoms of one dimer (bare Ge and bare Ge)", "at the two atoms of one dimer (bare Si and bare Ge)"], "about": "Plane-wave PAW DFT on slabs in the DFT code, with no zero-point terms. A learned potential proposed the structures, r²SCAN+rVV10 converged them, and any other method is a single point on those. This sort of step missed our check against measurements. Against 3 measured activation energies of hydrides' and HCl's sticking on Si(001) and Ge(001), with zero-point terms added and the lowest of our mechanisms for each, r²SCAN+rVV10 was off by 0.33 eV on average (98% of their mean size), and too low in each. On the same structures the error was 0.26 eV (77%) in HSE06-D3(BJ), 0.21 eV (62%) in rev-vdW-DF2, 0.19 eV (57%) in RPBE. An apparent activation energy of sticking is only a rough measure of the saddle's energy from the gas. RPBE has no dispersion term, so can put a state that dispersion binds, as it does a large adsorbed molecule, far too high. The methods' agreement is therefore also counted without it. A value “on a cluster” is a hybrid's on the slab, corrected to the named method on a cluster that is cut from it, and so isn't independent of that hybrid's."}, {"for": ["at the two atoms of one dimer (bare Si and bare Si)"], "about": "Plane-wave PAW DFT on slabs in the DFT code, with no zero-point terms. A learned potential proposed the structures, r²SCAN+rVV10 converged them, and any other method is a single point on those. This sort of step missed our check against measurements. Against 3 measured activation energies of hydrides' and HCl's sticking on Si(001) and Ge(001), with zero-point terms added and the lowest of our mechanisms for each, r²SCAN+rVV10 was off by 0.33 eV on average (98% of their mean size), and too low in each. On the same structures the error was 0.26 eV (77%) in HSE06-D3(BJ), 0.21 eV (62%) in rev-vdW-DF2, 0.19 eV (57%) in RPBE. An apparent activation energy of sticking is only a rough measure of the saddle's energy from the gas. RPBE has no dispersion term, so can put a state that dispersion binds, as it does a large adsorbed molecule, far too high. The methods' agreement is therefore also counted without it."}], "members": [{"member": "at the two atoms of one dimer (bare Ge and bare Ge)", "note": "Its own record lists a doubt.", "r²SCAN+rVV10": 0.94, "HSE06-D3(BJ)": 1.01, "rev-vdW-DF2": 0.96, "RPBE": 1.12, "ωB97M-V on a cluster": 1.18}, {"member": "at the two atoms of one dimer (bare Si and bare Ge)", "note": "Its own record lists a doubt.", "r²SCAN+rVV10": 0.83, "HSE06-D3(BJ)": 0.9, "rev-vdW-DF2": 0.82, "RPBE": 0.82, "ωB97M-V on a cluster": 1.05}, {"member": "at the two atoms of one dimer (bare Si and bare Si)", "note": "No path was found."}], "agreement": {"margin": 0.03, "all methods but RPBE and ωB97M-V on a cluster": {"on_each_member's_sign": {"agree": 2, "disagree": 0}, "on_each_pair's_order": {"agree": 1, "disagree": 0}}, "all methods": {"on_each_member's_sign": {"agree": 2, "disagree": 0}, "on_each_pair's_order": {"agree": 1, "disagree": 0}}, "HSE06-D3(BJ) against r²SCAN+rVV10": {"on_each_member's_sign": {"agree": 2, "disagree": 0}, "on_each_pair's_order": {"agree": 1, "disagree": 0}, "mean_difference": 0.07, "mean_absolute_difference_as_percent_of_the_mean_size": 7.9, "mean_absolute_difference_in_changes_between_members_as_percent_of_their_mean_size": 0.0}, "rev-vdW-DF2 against r²SCAN+rVV10": {"on_each_member's_sign": {"agree": 2, "disagree": 0}, "on_each_pair's_order": {"agree": 1, "disagree": 0}, "mean_difference": 0.005, "mean_absolute_difference_as_percent_of_the_mean_size": 1.7, "mean_absolute_difference_in_changes_between_members_as_percent_of_their_mean_size": 27.3}, "RPBE against r²SCAN+rVV10": {"on_each_member's_sign": {"agree": 2, "disagree": 0}, "on_each_pair's_order": {"agree": 1, "disagree": 0}, "mean_difference": 0.085, "mean_absolute_difference_as_percent_of_the_mean_size": 10.7, "mean_absolute_difference_in_changes_between_members_as_percent_of_their_mean_size": 172.7}, "ωB97M-V on a cluster against r²SCAN+rVV10": {"on_each_member's_sign": {"agree": 2, "disagree": 0}, "on_each_pair's_order": {"agree": 1, "disagree": 0}, "mean_difference": 0.23, "mean_absolute_difference_as_percent_of_the_mean_size": 26.0, "mean_absolute_difference_in_changes_between_members_as_percent_of_their_mean_size": 18.2}}}, {"quantity": "the saddle's energy from the gas, in eV", "methods_and_checks": [{"for": ["at the two atoms of one dimer (bare Ge and bare Ge)", "at the two atoms of one dimer (bare Si and bare Ge)"], "about": "Plane-wave PAW DFT on slabs in the DFT code, with no zero-point terms. A learned potential proposed the structures, r²SCAN+rVV10 converged them, and any other method is a single point on those. This sort of step missed our check against measurements. Against 3 measured activation energies of hydrides' and HCl's sticking on Si(001) and Ge(001), with zero-point terms added and the lowest of our mechanisms for each, r²SCAN+rVV10 was off by 0.33 eV on average (98% of their mean size), and too low in each. On the same structures the error was 0.26 eV (77%) in HSE06-D3(BJ), 0.21 eV (62%) in rev-vdW-DF2, 0.19 eV (57%) in RPBE. An apparent activation energy of sticking is only a rough measure of the saddle's energy from the gas. RPBE has no dispersion term, so can put a state that dispersion binds, as it does a large adsorbed molecule, far too high. The methods' agreement is therefore also counted without it. A value “on a cluster” is a hybrid's on the slab, corrected to the named method on a cluster that is cut from it, and so isn't independent of that hybrid's."}, {"for": ["at the two atoms of one dimer (bare Si and bare Si)"], "about": "Plane-wave PAW DFT on slabs in the DFT code, with no zero-point terms. A learned potential proposed the structures, r²SCAN+rVV10 converged them, and any other method is a single point on those. This sort of step missed our check against measurements. Against 3 measured activation energies of hydrides' and HCl's sticking on Si(001) and Ge(001), with zero-point terms added and the lowest of our mechanisms for each, r²SCAN+rVV10 was off by 0.33 eV on average (98% of their mean size), and too low in each. On the same structures the error was 0.26 eV (77%) in HSE06-D3(BJ), 0.21 eV (62%) in rev-vdW-DF2, 0.19 eV (57%) in RPBE. An apparent activation energy of sticking is only a rough measure of the saddle's energy from the gas. RPBE has no dispersion term, so can put a state that dispersion binds, as it does a large adsorbed molecule, far too high. The methods' agreement is therefore also counted without it."}], "members": [{"member": "at the two atoms of one dimer (bare Ge and bare Ge)", "note": "Its own record lists a doubt.", "r²SCAN+rVV10": 0.44, "HSE06-D3(BJ)": 0.32, "rev-vdW-DF2": 0.51, "RPBE": 1.12, "ωB97M-V on a cluster": 0.57}, {"member": "at the two atoms of one dimer (bare Si and bare Ge)", "note": "Its own record lists a doubt.", "r²SCAN+rVV10": 0.21, "HSE06-D3(BJ)": 0.07, "rev-vdW-DF2": 0.24, "RPBE": 0.82, "ωB97M-V on a cluster": 0.31}, {"member": "at the two atoms of one dimer (bare Si and bare Si)", "note": "No path was found."}], "agreement": {"margin": 0.03, "all methods but RPBE and ωB97M-V on a cluster": {"on_each_member's_sign": {"agree": 2, "disagree": 0}, "on_each_pair's_order": {"agree": 1, "disagree": 0}}, "all methods": {"on_each_member's_sign": {"agree": 2, "disagree": 0}, "on_each_pair's_order": {"agree": 1, "disagree": 0}}, "HSE06-D3(BJ) against r²SCAN+rVV10": {"on_each_member's_sign": {"agree": 2, "disagree": 0}, "on_each_pair's_order": {"agree": 1, "disagree": 0}, "mean_difference": -0.13, "mean_absolute_difference_as_percent_of_the_mean_size": 40.0, "mean_absolute_difference_in_changes_between_members_as_percent_of_their_mean_size": 8.7}, "rev-vdW-DF2 against r²SCAN+rVV10": {"on_each_member's_sign": {"agree": 2, "disagree": 0}, "on_each_pair's_order": {"agree": 1, "disagree": 0}, "mean_difference": 0.05, "mean_absolute_difference_as_percent_of_the_mean_size": 15.4, "mean_absolute_difference_in_changes_between_members_as_percent_of_their_mean_size": 17.4}, "RPBE against r²SCAN+rVV10": {"on_each_member's_sign": {"agree": 2, "disagree": 0}, "on_each_pair's_order": {"agree": 1, "disagree": 0}, "mean_difference": 0.645, "mean_absolute_difference_as_percent_of_the_mean_size": 198.5, "mean_absolute_difference_in_changes_between_members_as_percent_of_their_mean_size": 30.4}, "ωB97M-V on a cluster against r²SCAN+rVV10": {"on_each_member's_sign": {"agree": 2, "disagree": 0}, "on_each_pair's_order": {"agree": 1, "disagree": 0}, "mean_difference": 0.115, "mean_absolute_difference_as_percent_of_the_mean_size": 35.4, "mean_absolute_difference_in_changes_between_members_as_percent_of_their_mean_size": 13.0}}}, {"quantity": "the adsorption energy, in eV", "methods_and_checks": [{"for": ["at the two atoms of one dimer (bare Ge and bare Ge)", "at the two atoms of one dimer (bare Si and bare Ge)"], "about": "Plane-wave PAW DFT on slabs in the DFT code, with no zero-point terms. A learned potential proposed the structures, r²SCAN+rVV10 converged them, and any other method is a single point on those. This sort of step missed our check against measurements. Against 3 measured activation energies of hydrides' and HCl's sticking on Si(001) and Ge(001), with zero-point terms added and the lowest of our mechanisms for each, r²SCAN+rVV10 was off by 0.33 eV on average (98% of their mean size), and too low in each. On the same structures the error was 0.26 eV (77%) in HSE06-D3(BJ), 0.21 eV (62%) in rev-vdW-DF2, 0.19 eV (57%) in RPBE. An apparent activation energy of sticking is only a rough measure of the saddle's energy from the gas. RPBE has no dispersion term, so can put a state that dispersion binds, as it does a large adsorbed molecule, far too high. The methods' agreement is therefore also counted without it. A value “on a cluster” is a hybrid's on the slab, corrected to the named method on a cluster that is cut from it, and so isn't independent of that hybrid's."}, {"for": ["at the two atoms of one dimer (bare Si and bare Si)"], "about": "Plane-wave PAW DFT on slabs in the DFT code, with no zero-point terms. A learned potential proposed the structures, r²SCAN+rVV10 converged them, and any other method is a single point on those. This sort of step missed our check against measurements. Against 3 measured activation energies of hydrides' and HCl's sticking on Si(001) and Ge(001), with zero-point terms added and the lowest of our mechanisms for each, r²SCAN+rVV10 was off by 0.33 eV on average (98% of their mean size), and too low in each. On the same structures the error was 0.26 eV (77%) in HSE06-D3(BJ), 0.21 eV (62%) in rev-vdW-DF2, 0.19 eV (57%) in RPBE. An apparent activation energy of sticking is only a rough measure of the saddle's energy from the gas. RPBE has no dispersion term, so can put a state that dispersion binds, as it does a large adsorbed molecule, far too high. The methods' agreement is therefore also counted without it."}], "members": [{"member": "at the two atoms of one dimer (bare Ge and bare Ge)", "note": "Its own record lists a doubt.", "r²SCAN+rVV10": -0.5, "HSE06-D3(BJ)": -0.7, "rev-vdW-DF2": -0.45, "RPBE": 0.29, "ωB97M-V on a cluster": -0.61}, {"member": "at the two atoms of one dimer (bare Si and bare Ge)", "note": "Its own record lists a doubt.", "r²SCAN+rVV10": -0.63, "HSE06-D3(BJ)": -0.83, "rev-vdW-DF2": -0.58, "RPBE": 0.2, "ωB97M-V on a cluster": -0.74}, {"member": "at the two atoms of one dimer (bare Si and bare Si)", "r²SCAN+rVV10": -0.51, "HSE06-D3(BJ)": -0.71, "rev-vdW-DF2": -0.48, "RPBE": 0.26, "ωB97M-V": -0.61}], "agreement": {"margin": 0.03, "all methods but RPBE and ωB97M-V on a cluster": {"on_each_member's_sign": {"agree": 3, "disagree": 0}, "on_each_pair's_order": {"agree": 2, "disagree": 0, "too_close_to_tell": 1}}, "all methods": {"on_each_member's_sign": {"agree": 0, "disagree": 3}, "on_each_pair's_order": {"agree": 2, "disagree": 0, "too_close_to_tell": 1}}, "HSE06-D3(BJ) against r²SCAN+rVV10": {"on_each_member's_sign": {"agree": 3, "disagree": 0}, "on_each_pair's_order": {"agree": 2, "disagree": 0, "too_close_to_tell": 1}, "mean_difference": -0.2, "mean_absolute_difference_as_percent_of_the_mean_size": 36.6, "mean_absolute_difference_in_changes_between_members_as_percent_of_their_mean_size": 0.0}, "rev-vdW-DF2 against r²SCAN+rVV10": {"on_each_member's_sign": {"agree": 3, "disagree": 0}, "on_each_pair's_order": {"agree": 2, "disagree": 0, "too_close_to_tell": 1}, "mean_difference": 0.0433, "mean_absolute_difference_as_percent_of_the_mean_size": 7.9, "mean_absolute_difference_in_changes_between_members_as_percent_of_their_mean_size": 15.4}, "RPBE against r²SCAN+rVV10": {"on_each_member's_sign": {"agree": 0, "disagree": 3}, "on_each_pair's_order": {"agree": 2, "disagree": 0, "too_close_to_tell": 1}, "mean_difference": 0.797, "mean_absolute_difference_as_percent_of_the_mean_size": 145.7, "mean_absolute_difference_in_changes_between_members_as_percent_of_their_mean_size": 46.2}, "ωB97M-V on a cluster against r²SCAN+rVV10": {"on_each_member's_sign": {"agree": 2, "disagree": 0}, "on_each_pair's_order": {"agree": 1, "disagree": 0}, "mean_difference": -0.11, "mean_absolute_difference_as_percent_of_the_mean_size": 19.5, "mean_absolute_difference_in_changes_between_members_as_percent_of_their_mean_size": 0.0}}}, {"quantity": "the reaction energy, in eV", "methods_and_checks": [{"for": ["at the two atoms of one dimer (bare Ge and bare Ge)", "at the two atoms of one dimer (bare Si and bare Ge)"], "about": "Plane-wave PAW DFT on slabs in the DFT code, with no zero-point terms. A learned potential proposed the structures, r²SCAN+rVV10 converged them, and any other method is a single point on those. This sort of step missed our check against measurements. Against 3 measured activation energies of hydrides' and HCl's sticking on Si(001) and Ge(001), with zero-point terms added and the lowest of our mechanisms for each, r²SCAN+rVV10 was off by 0.33 eV on average (98% of their mean size), and too low in each. On the same structures the error was 0.26 eV (77%) in HSE06-D3(BJ), 0.21 eV (62%) in rev-vdW-DF2, 0.19 eV (57%) in RPBE. An apparent activation energy of sticking is only a rough measure of the saddle's energy from the gas. RPBE has no dispersion term, so can put a state that dispersion binds, as it does a large adsorbed molecule, far too high. The methods' agreement is therefore also counted without it. A value “on a cluster” is a hybrid's on the slab, corrected to the named method on a cluster that is cut from it, and so isn't independent of that hybrid's."}, {"for": ["at the two atoms of one dimer (bare Si and bare Si)"], "about": "Plane-wave PAW DFT on slabs in the DFT code, with no zero-point terms. A learned potential proposed the structures, r²SCAN+rVV10 converged them, and any other method is a single point on those. This sort of step missed our check against measurements. Against 3 measured activation energies of hydrides' and HCl's sticking on Si(001) and Ge(001), with zero-point terms added and the lowest of our mechanisms for each, r²SCAN+rVV10 was off by 0.33 eV on average (98% of their mean size), and too low in each. On the same structures the error was 0.26 eV (77%) in HSE06-D3(BJ), 0.21 eV (62%) in rev-vdW-DF2, 0.19 eV (57%) in RPBE. An apparent activation energy of sticking is only a rough measure of the saddle's energy from the gas. RPBE has no dispersion term, so can put a state that dispersion binds, as it does a large adsorbed molecule, far too high. The methods' agreement is therefore also counted without it."}], "members": [{"member": "at the two atoms of one dimer (bare Ge and bare Ge)", "note": "Its own record lists a doubt.", "r²SCAN+rVV10": -2.14, "HSE06-D3(BJ)": -2.36, "rev-vdW-DF2": -1.79, "RPBE": -1.18}, {"member": "at the two atoms of one dimer (bare Si and bare Ge)", "note": "Its own record lists a doubt.", "r²SCAN+rVV10": -2.36, "HSE06-D3(BJ)": -2.58, "rev-vdW-DF2": -2.03, "RPBE": -1.41}, {"member": "at the two atoms of one dimer (bare Si and bare Si)", "r²SCAN+rVV10": -2.63, "HSE06-D3(BJ)": -2.85, "rev-vdW-DF2": -2.37, "RPBE": -1.76, "ωB97M-V": -2.76}], "agreement": {"margin": 0.03, "all methods but RPBE": {"on_each_member's_sign": {"agree": 3, "disagree": 0}, "on_each_pair's_order": {"agree": 3, "disagree": 0}}, "all methods": {"on_each_member's_sign": {"agree": 3, "disagree": 0}, "on_each_pair's_order": {"agree": 3, "disagree": 0}}, "HSE06-D3(BJ) against r²SCAN+rVV10": {"on_each_member's_sign": {"agree": 3, "disagree": 0}, "on_each_pair's_order": {"agree": 3, "disagree": 0}, "mean_difference": -0.22, "mean_absolute_difference_as_percent_of_the_mean_size": 9.3, "mean_absolute_difference_in_changes_between_members_as_percent_of_their_mean_size": 0.0}, "rev-vdW-DF2 against r²SCAN+rVV10": {"on_each_member's_sign": {"agree": 3, "disagree": 0}, "on_each_pair's_order": {"agree": 3, "disagree": 0}, "mean_difference": 0.313, "mean_absolute_difference_as_percent_of_the_mean_size": 13.2, "mean_absolute_difference_in_changes_between_members_as_percent_of_their_mean_size": 18.4}, "RPBE against r²SCAN+rVV10": {"on_each_member's_sign": {"agree": 3, "disagree": 0}, "on_each_pair's_order": {"agree": 3, "disagree": 0}, "mean_difference": 0.927, "mean_absolute_difference_as_percent_of_the_mean_size": 39.0, "mean_absolute_difference_in_changes_between_members_as_percent_of_their_mean_size": 18.4}}}]}